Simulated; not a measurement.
{"formula": "LaPtZn2Ge", "space_group": "Imm2", "property": "relaxed structure and formation energy", "method": {"name": "r²SCAN", "program": "our DFT code", "known_error": "On alloys and other crystals with few anions or none in our tests, it missed measured formation enthalpies by 0.05 eV per atom and volumes by 1.5% on average. Its competing phases and elements may have used any of our builds. Put on one zero, their energies agreed within 0.13 meV per atom in nine of ten, but about one magnetic run in fifty ended in another state."}, "notes": ["A learned potential took the relaxation's first steps, and DFT finished it. No distortion of lower symmetry was looked for, except any that an order of spins or orbitals brings, so the crystal may be unstable against one.", "The values with spin–orbit coupling rest on a further run, with no atom moved. All the others leave it out. In our tests on six compounds, our DFT code and VASP differed by 0.01 eV per atom on average in the coupling's effect on the formation energy.", "The hull is built from a list of measured and predicted phases of these elements, in the same method. Most of those were relaxed by a learned potential and then loosely by DFT, which in a few left the potential's cell as it was.", "In our tests the cohesive energies of 22 transition metals missed by 0.4 eV per atom on average, and a compound carries its elements' errors in proportion.", "The states at the Fermi level are averaged over about 0.1 eV.", "A label such as Zn1 counts that element's sites, in the structure's order.", "The formation energy is relative to double hcp La, fcc Pt, hcp Zn and diamond Ge.", "Our list of phases has no other structure of this formula, so none was compared."], "values": {"formation_energy_eV_per_atom": -0.712, "energy_above_hull_meV_per_atom": 84, "cohesive_energy_eV_per_atom": 4.0, "band_gap_eV": 0.0, "states_at_fermi_level_per_eV_per_atom": 0.46, "unenhanced_sommerfeld_coefficient_mJ_per_K2_per_mol_of_atoms": 1.1, "density_g_per_cm3": 9.25, "volume_Å3_per_atom": 19.3, "magnetic_order": "none", "formation_energy_with_spin_orbit_eV_per_atom": -0.702, "band_gap_with_spin_orbit_eV": 0.0, "states_at_fermi_level_with_spin_orbit_per_eV_per_atom": 0.47, "dimensions_of_bonding": 3, "is_polar": true, "nearest_neighbours_Å": {"Zn–Ge": 2.49, "Pt–Ge": 2.53, "Zn–Zn": 2.53, "La–Ge": 3.29}, "neighbours": {"La": "4 Ge at 3.29 Å, 4 Pt (2 at 3.30 and 2 at 3.44 Å) and 8 Zn (4 at 3.31, 2 at 3.35 and 2 at 3.39 Å)", "Pt": "2 Ge at 2.53 Å, 6 Zn (2 at 2.55 and 4 at 3.05 Å) and 4 La (2 at 3.30 and 2 at 3.44 Å)", "Zn1": "1 Ge at 2.49 Å, 2 Zn at 2.53 Å, 2 Pt at 2.55 Å and 4 La at 3.31 Å", "Zn2": "2 Zn at 2.53 Å, 2 Ge at 2.55 Å, 4 Pt at 3.05 Å and 4 La (2 at 3.35 and 2 at 3.39 Å) [distorted cuboctahedron]", "Ge": "3 Zn (1 at 2.49 and 2 at 2.55 Å), 2 Pt at 2.53 Å and 4 La at 3.29 Å"}, "lowest_mixture_of_other_formulas": [{"formula": "La3Pt2Zn2Ge4", "space_group": "Immm", "share_of_atoms": 0.55, "formation_energy_eV_per_atom": -0.951, "structure_is_by_analogy": true}, {"formula": "LaPt2Zn9", "space_group": "I4_1/amd", "share_of_atoms": 0.24, "formation_energy_eV_per_atom": -0.49, "structure_is_from": "Alexandria"}, {"formula": "LaPt2Zn4", "space_group": "P4_2/mnm", "share_of_atoms": 0.21, "formation_energy_eV_per_atom": -0.74, "structure_is_from": "Alexandria"}], "energy_above_that_mixture_meV_per_atom": 84}, "structure": {"cell": {"a": 4.285, "b": 4.35, "c": 10.352}, "sites": [["La", "2a", 0, 0, 0], ["Pt", "2b", 0, 0.5, 0.2574], ["Zn", "2a", 0, 0, 0.6235], ["Zn", "2b", 0, 0.5, 0.7484], ["Ge", "2a", 0, 0, 0.3826]], "relaxed_in": "r²SCAN", "before_relaxation": {"source": "a calculated one from the Alexandria database", "space_group": "Imm2", "cell": {"a": 4.318, "b": 4.364, "c": 10.448}, "sites": [["La", "2a", 0, 0, 0], ["Pt", "2b", 0, 0.5, 0.2594], ["Zn", "2a", 0, 0, 0.6244], ["Zn", "2b", 0, 0.5, 0.7498], ["Ge", "2a", 0, 0, 0.3856]]}}, "notes_on_the_results": {"notes": ["No lower state came from starting with parallel or opposed spins."]}, "run_times": {"relaxation_and_ground_state": ["The learned potential PET-MAD, first guess at the structure, which DFT may not use (5 atoms): 15 s on 4 vCPUs (AMD EPYC).", "Our DFT code, r²SCAN single point, 9 runs: from 8 s (5 atoms, 320 k-points, light settings) to 34 s (10 atoms, 160 k-points, spin-polarised, light settings) on 4 vCPUs, summing to 2.3 min.", "Our DFT code, r²SCAN single point, 3 runs (10 atoms, spin-polarised, light settings): from 16 s (216 k-points) to 23 s (256 k-points) on 16 vCPUs, summing to 57 s.", "Our DFT code, r²SCAN relaxation (5 atoms, 392 k-points, 5 steps): 17 s on 4 vCPUs (AMD EPYC).", "Our DFT code, r²SCAN relaxation (5 atoms, 864 k-points, 5 steps): 12 s on 16 vCPUs (AMD EPYC).", "Our DFT code, r²SCAN single point with band energies (5 atoms, 480 k-points, bands at 348 k-points): 16 s on 4 vCPUs (AMD EPYC).", "Our DFT code, r²SCAN single point with density of states (5 atoms, 243 k-points, 1,944-point k-mesh for the density of states): 20 s on 4 vCPUs (AMD EPYC).", "Our DFT code, r²SCAN+SOC single point with density of states (5 atoms, 243 k-points, 1,944-point k-mesh for the density of states): 19 s on 16 vCPUs (AMD EPYC).", "Together these used 37 vCPU-minutes."]}}